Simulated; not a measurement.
{"formula": "TaSbO4", "space_group": "Pna2_1", "property": "spontaneous polarisation and its reversal", "method": {"name": "r²SCAN, by the Berry phase along a path from a relaxed non-polar structure, at 0 K", "program": "The DFT code, with our own scripts for that structure, the path, the branch and the barrier", "known_error": "In our tests on 22 ferroelectric phases, the polarisation at 0 K was typically 28% from the one measured at finite temperature and usually too high, by half or more in all five with barriers under 5 meV per atom. At worst it was 6.6 times the measured one in SrBi₂Ta₂O₉ and 3.5 times in Sn₂P₂S₆, or 1.9 and 2.3 times other published values, which we took up only after seeing those misses. No measurement tests the barrier or the field."}, "notes": ["The polarisation is the change from the reference, a non-polar structure halfway to the reversed crystal, on the one branch that the Berry phase follows over 6 points of a path from there to the crystal, which are interpolated and not relaxed. It is the charge that this route carries, and one that moves other atoms, or turns whole molecules, can give another size or the opposite sign.", "The reference was relaxed with its symmetry held, and is given with its own axes, origin and order of sites.", "The reference is the top of the path. Another route could be easier.", "The ideal field comes from the path's steepest slope of the energy against the polarisation, with the whole crystal turning over at once. Real crystals switch at far lower fields, by moving the walls between domains, if they don't break down first.", "Of six far references that were found, DFT was given only the two that a learned potential, PET-OMat, chose after relaxing each itself. No value here is the potential's.", "References were sought only in the crystal's primitive cell. An antipolar order that needs a larger cell wasn't tried, and could lie far lower, even below the crystal.", "The values leave out spin–orbit coupling.", "The remaining notes are on the crystal's structure and ground state.", "In a wide-gap oxide of Ti, V, Nb, Ta, Mo or W, the gap in r²SCAN is typically 0 to 15% below the measured edge of absorption, by our tests."], "caution": "Some of these results are doubtful; see the notes after them.", "structure": {"cell": {"a": 5.545, "b": 4.931, "c": 11.899}, "sites": [["Ta", "4a", 0.121, 0.0092, 0], ["Sb", "4a", 0.0324, 0.4514, 0.252], ["O", "4a", 0.0794, 0.7084, 0.4395], ["O", "4a", 0.1331, 0.2232, 0.5404], ["O", "4a", 0.1511, 0.8357, 0.8378], ["O", "4a", 0.174, 0.1658, 0.1486]], "relaxed_in": "r²SCAN", "starting_structure": "a guess, made by putting other elements into another crystal's structure, and relaxing or resizing it with learned potentials"}, "values": {"spontaneous_polarisation_μC_per_cm2": 27.9, "switching_barrier_upper_bound_meV_per_atom": 1.2, "polar_well_depth_upper_bound_meV_per_atom": 1.2, "ideal_switching_field_upper_bound_MV_per_cm": 0.8, "its_components_along_the_axes_μC_per_cm2": {"c": 27.9}, "quanta_between_branches_μC_per_cm2": {"c": 58.6}, "shifts_along_the_polarisation_Å": {"Ta": 0.1, "Sb": 0.12, "O1": -0.01, "O2": -0.02, "O3": 0.02, "O4": 0.02}, "reference_band_gap_eV": 3.43, "reference_energy_above_the_crystal_meV_per_atom": 1.2, "reference_structure": {"space_group": "Pnna", "cell": {"a": 5.559, "b": 11.886, "c": 4.97}, "sites": [["Ta", "4d", 0.1235, 0.25, 0.25], ["Sb", "4c", 0.25, 0, 0.6959], ["O", "8e", 0.0808, 0.0948, 0.4165], ["O", "8e", 0.1513, 0.6992, 0.5076]]}}, "ground_state": {"method": "r²SCAN", "program": "dft", "energy_above_hull_meV_per_atom": 0, "magnetic_order": "none"}, "notes_on_the_results": {"notes": ["The shifts of the crystal's sites run from the reference to the crystal, and are measured from the mean of the O atoms. The largest shift in any direction is 0.26 Å, of O.", "The path has a gap at every point that was calculated.", "The search went on to far references, which take a large shear, or a shift of over 1.2 Å for some atom or 0.56 Å as a root mean square. Their paths' values are printed only for comparison, since a real crystal may well not switch by so long a route.", "A far one, in space group C222_1, lies 114 meV per atom above the crystal. Its unrelaxed path's barrier is 120 meV per atom, and it carries 27.9 μC/cm².", "A far one, in space group Pnma, lies 59.1 meV per atom above the crystal. Its unrelaxed path's barrier is 947 meV per atom, and it carries 27.9 μC/cm²."]}, "run_times": {"this_property": ["r²SCAN relaxation, 4 runs (24 atoms, 36 k-points): from 7 s (2 steps) to 74 s (15 steps) on 16 vCPUs (Intel Xeon), summing to 2.0 min.", "r²SCAN single point, 2 runs (24 atoms, 120 k-points): 17 s each on 4 vCPUs (AMD EPYC).", "r²SCAN single point (24 atoms, 144 k-points): 18 s on 16 vCPUs (Intel Xeon).", "r²SCAN single point with band energies, 5 runs (24 atoms): from 8 s (36 k-points, bands at 31 k-points) to 21 s (36 k-points, bands at 29 k-points) on 16 vCPUs, summing to 65 s.", "r²SCAN single point with band energies, 3 runs (24 atoms, 24 k-points): from 8 s (bands at 4 k-points) to 13 s (bands at 20 k-points) on 4 vCPUs (AMD EPYC), summing to 33 s.", "r²SCAN single point with Berry-phase polarisation, 17 runs (24 atoms, 75 k-points): 12 to 17 s each on 4 vCPUs (AMD EPYC), summing to 4.3 min.", "r²SCAN single point with Berry-phase polarisation, 9 runs (24 atoms, 75 k-points): 6 to 19 s each on 16 vCPUs, summing to 78 s.", "The learned potential PET-OMat, screening of polarisation-switching paths (24 atoms, 6 paths): 47 s on 4 vCPUs (AMD EPYC).", "Together these used 1.7 vCPU-hours."]}}